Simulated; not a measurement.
{"property": "adsorption energy", "adsorbate": "SiH4", "adsorbate_name": "silane", "adsorbate_formula": "H4Si", "surface": "bare monoclinic HfO₂(-111)", "series": ["Adsorption of the hydrides of Si, P, S and Cl on bare monoclinic HfO₂(-111), changing the element", "Adsorption of the chlorosilanes on bare monoclinic HfO₂(-111), changing the number of Cl", "Adsorption of the methylsilanes on bare monoclinic HfO₂(-111), changing the number of methyl groups", "Adsorption of the dimethylaminosilanes on bare monoclinic HfO₂(-111), changing the number of amino groups", "Adsorption of SiHx on bare monoclinic HfO₂(-111), changing the number of H", "Adsorption of the compounds SiX4 on bare monoclinic HfO₂(-111), changing the ligands", "Adsorption of the compounds MH4 on bare monoclinic HfO₂(-111), changing the central atom M", "Adsorption of SiH4 on bare oxides, changing the oxide", "Adsorption of SiH4 on bare HfO₂, changing its form and face", "Adsorption of SiH4 on monoclinic HfO₂(-111), changing how the surface is ended"], "definition": "The energy of the slab with one adsorbate, less those of the relaxed clean slab and the free adsorbate, so that a negative one means binding. It has no zero-point, thermal or spin–orbit term.", "method": "Plane-wave PAW DFT, with a dipole correction and Gaussian smearing of 0.01 eV, extrapolated to none. r²SCAN+rVV10 relaxed the slabs at a cutoff of 570 eV with the Γ point. rev-vdW-DF2, RPBE-D3, HSE06-D3 and ωB97M-V are self-consistent single points on those structures, at 510 eV (570 for ωB97M-V). D3 is the dftd3 library's, with zero damping for RPBE and Becke–Johnson damping for HSE06. The free adsorbate is in a box, at Γ. The DFT code's cutoffs are the middle of a smooth edge, and its single points have its search for lower electronic states. The slab's runs have no spin, and that with the adsorbate was tested for a magnetic state.", "slab": "The slab was cut from the bulk crystal, with 3 trilayers, of which the lowest is held. Its back is bare and relaxed. Its cell has 72 O and 36 Hf, and one adsorbate on one side, which is 0.76 per nm².", "search": "The learned potential PET-MAD with D3 proposed poses from 80 starts and 48 further moves, and a second search proposed other sites for a product. DFT took a few steps in 11 trials, and went on to relax 4. The search was for the whole molecule, and didn't look for its reactions, whose products may lie much lower. Starts were put in contact, so a barrier may lie between the gas and a structure here.", "known_errors": "Against 25 measured energies of small molecules on bare MgO, TiO₂ and ZnO, r²SCAN+rVV10 passed our check. It missed them by 0.12 eV on average (20% of their mean), always binding too strongly, and changes between like cases by 0.08 eV (23%). The other methods' errors in the energies were 9% in rev-vdW-DF2, 17% in RPBE-D3, 24% in HSE06-D3 and 19% in ωB97M-V. None of those adsorbates had Si, so this case counts as unchecked. In 76 adsorptions of molecules on silicon and, less often, its oxide and nitride, mostly weak ones, the mean differences from our values corrected to CCSD(T) were 8% (0.05 eV) for r²SCAN+rVV10, 10% for rev-vdW-DF2, 12% for ωB97M-V, 15% for RPBE-D3 and 17% for HSE06-D3. In 70 random cases, two searches that were at least as thorough as this one differed by over 0.05 eV in five (by up to 1.2 eV, or about 50%), and in a sixth only one of them found a minimum with the molecule whole. So a lower structure is missed in a few per cent or more. In 25 cases, 1.3 to 2 times the area moved the energy by 0.02 eV on average (1%), and 0.19 at most. In 27 cases on nine crystalline faces, a slab half as thick again moved it by 0.01 eV on average (1%) and 0.08 at most, but on rutile TiO₂(110) the thickness moved it by up to 0.3 eV (12%).", "adsorption_energy_eV": {"r²SCAN+rVV10": -0.8, "rev-vdW-DF2": -0.51, "RPBE-D3": -0.36, "HSE06-D3": -0.94, "ωB97M-V": -0.79}, "agreement": "The 5 functionals agree on the sign. They span 0.58 eV, or 72% of r²SCAN+rVV10's value.", "lower_product_from_another_start": {"about": "So in r²SCAN+rVV10 the whole adsorbate is at best metastable. The barrier to this wasn't calculated and may be high, and other products may lie lower.", "binding": "It is split into SiH3 (bonded to the surface's O) and H (bonded to the surface's Hf). Within the adsorbate 1 Si–H bond opened.", "energy_from_the_same_zero_eV": {"r²SCAN+rVV10": -0.92, "rev-vdW-DF2": -0.67, "RPBE-D3": -0.53, "HSE06-D3": -1.05, "ωB97M-V": -1.03}}, "log10_of_the_desorption_rate_per_s": {"about": "Only an estimate, which takes the binding energy for the barrier. Its prefactor of 1e15 per second is assumed, and could be off by two or three powers of ten. Each 0.1 eV of error in the energy is about another, and r²SCAN+rVV10 mostly binds too strongly, so the true rate is probably higher, and may lie outside the range. A reaction may come first.", "150 °C": {"r²SCAN+rVV10": 5, "range_over_the_functionals": [4, 11]}, "300 °C": {"r²SCAN+rVV10": 8, "range_over_the_functionals": [7, 12]}}, "in_r²SCAN+rVV10": {"geometry": {"about": "A bond here is a distance within 0.4 Å of the sum of two covalent radii, or 0.3 Å with H.", "binding": "Its Si is bonded to 1 O of the surface; 2 of its H are each bonded to 1 Hf of the surface.", "bonds_to_the_surface": {"adsorbate Si (which had bonds to 4 H) to surface O (which had bonds to 2 Hf)": {"ang": [1.73], "bond_index_ICOBI": [0.57]}, "adsorbate H (which had bonds to 1 Si) to surface Hf (which had bonds to 6 O)": {"ang": [2.03, 2.12], "bond_index_ICOBI": [0.31, 0.23]}}, "height_of_its_lowest_Si_over_the_outermost_O_ang": 1.12, "its_most_changed_bonds_free_and_adsorbed_ang": {"Si–H": [[1.481, 1.65], [1.481, 1.594], [1.481, 1.519], [1.481, 1.482]]}, "largest_move_in_the_slab_but_for_H_ang": {"O": 0.27}, "shortest_distance_to_its_periodic_images_ang": 8.93}, "parts_of_the_energy_eV": {"straining_the_slab": 0.95, "straining_the_adsorbate": 1.62, "joining_the_two_in_those_shapes": -3.37}, "rVV10's_term_within_the_whole_eV": -0.26, "bader_charges_e": {"net_on_the_adsorbate's_atoms": 0.17, "at_its_closest_bonds_before_and_after": {"adsorbate Si (which had bonds to 4 H)": [2.77, 2.93], "surface O (which had bonds to 2 Hf)": [-1.25, -1.49], "adsorbate H (which had bonds to 1 Si)": [-0.69, -0.67], "surface Hf (which had bonds to 6 O)": [2.69, 2.67]}}, "dipole_of_the_free_adsorbate_debye": 0.0, "shift_of_the_vacuum_level_on_adsorption_eV": 0.29, "vibrations": {"about": "Harmonic and unscaled. The slab is fixed but for atoms bonded to the adsorbate (unless 6.5 or more times as heavy as their partner), so some modes are partly the slab's. The zero-point change is with all of it fixed. The adsorbed list has only modes with over 12% of their kinetic energy on the adsorbate, so it may lack the Si–O stretching against the surface, in which mostly the slab's lighter atom moves. Modes against the surface are rough, and those under 100 cm⁻¹ aren't listed.", "free_per_cm": [2243, 2243, 2242, 2233, 977, 977, 908, 907, 907], "adsorbed_per_cm": [2217, 1993, 1741, 1504, 1375, 1101, 1064, 1004, 941, 727, 726, 597, 550, 389, 338, 261, 193, 135], "change_of_zero_point_energy_on_adsorption_eV": 0.12}, "other_relaxed_structures": [{"binding": "Its H is near enough to the surface's Hf for a long or partial bond.", "closest_bonds": ["adsorbate H (which had bonds to 1 Si) to surface Hf (which had bonds to 6 O), 2.39 Å"], "energy_from_the_same_zero_eV": -0.5}], "structure": {"about": "In Å, from the slab's nearest atom, with z along the outward normal.", "cell_ang": [[11.87, 0.0, 0.0], [-4.945, 11.033, 0.0], [0.0, 0.0, 26.0]], "adsorbate": ["Si -0.01 1.31 1.12", "H 1.36 1.88 0.52", "H -0.38 2.74 1.47", "H 0.39 0.69 2.40", "H -1.64 1.05 1.06"], "nearest_atoms_of_the_slab": ["O 0.00 0.00 0.00", "Hf -1.87 0.70 -0.92", "Hf 1.46 2.85 -1.36", "O 3.45 2.48 -0.64", "O -0.54 2.29 -1.17", "O -2.92 2.59 -0.51", "O 1.90 0.88 -1.96", "O -2.94 -1.18 -0.54", "O 0.34 4.63 -1.04", "Hf -1.69 4.10 -1.17", "Hf 3.94 0.44 -1.17", "O 2.74 -1.11 -0.47", "Hf 0.93 -1.04 -1.52", "O -3.59 0.77 -2.16", "O -0.84 -0.24 -2.44"]}}, "orbital_levels_from_the_vacuum_eV": {"about": "A thin slab's edges differ from a thick crystal's, and may be those of either face. An empty level within 1.2 eV of the vacuum is left out.", "r²SCAN+rVV10": {"clean_slab_over_the_whole_zone": {"highest_filled": -6.84, "lowest_empty": -2.36}, "free_adsorbate": {"highest_filled": -8.83}, "clean_slab_on_the_mesh": {"highest_filled": -6.86, "lowest_empty": -2.3}, "with_the_adsorbate_on_the_mesh": {"highest_filled": -6.74, "lowest_empty": -2.6, "shares_of_those_on_the_adsorbate": [0.74, 0.02]}}, "HSE06": {"clean_slab_over_the_whole_zone": {"highest_filled": -7.52, "lowest_empty": -1.91}, "free_adsorbate": {"highest_filled": -9.45}, "with_the_adsorbate_on_the_mesh": {"highest_filled": -7.22, "lowest_empty": -2.15, "shares_of_those_on_the_adsorbate": [0.76, 0.04]}}}, "runs_below": "They are those on the slab with its adsorbate, and any that ran out of memory. The references' had like inputs, and are left out with their warnings. The first steps were stopped after six on purpose, which the DFT code can call a failure.", "run_times": ["search for poses with the learned potential PET-MAD-S 1.6.0 and D3 (113 atoms): 1,025 s on 16 vCPUs (AMD EPYC).", "r²SCAN+rVV10 first steps from several poses in the DFT code, 4 runs (113 atoms): 131 to 573 s each on 8 vCPUs (AMD EPYC).", "r²SCAN+rVV10 relaxation, 3 runs (113 atoms): 55 to 148 s each on 8 vCPUs (AMD EPYC).", "relaxations with a learned potential, and not DFT (113 atoms): 9 s on one shared H100.", "r²SCAN+rVV10 forces at displaced structures, for vibrations, in the DFT code (113 atoms): 1,802 s on 8 vCPUs (AMD EPYC).", "r²SCAN+rVV10 single point, 3 runs (113 atoms): 253 to 529 s each on 8 vCPUs (AMD EPYC).", "rev-vdW-DF2 and RPBE single points, 2 runs (113 atoms): 56 to 59 s each on 8 vCPUs (AMD EPYC).", "HSE06 single point, 2 runs (113 atoms): 24 s each on one H200.", "ωB97M-V single point, 2 runs (113 atoms): 28 to 30 s each on one H200."]}